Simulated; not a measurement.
{"formula": "MnPd4In", "space_group": "C2/m", "property": "electric field gradients and quadrupole couplings", "method": {"name": "r²SCAN", "program": "our DFT code", "known_error": "In our tests on 74 crystals, none a known magnet or with a U, 83 quadrupole couplings lay typically 10% from the measured ones, but small ones can be far off, and in four salts with nearly degenerate d orbitals Fe's Mössbauer splittings were mostly 1.6 to 3 times too large."}, "notes": ["The gradients are for atoms at rest. Vzz is the tensor's principal value of largest size. A coupling is the size of eQVzz/h, for the isotope's tabulated quadrupole moment Q (Stone, IAEA, INDC(NDS)-0833, 2021). A site's number counts its element's sites in the structure's order.", "Spin–orbit coupling is left out, which can move the gradients at and beside In. In our tests it moved some heavy elements' by next to nothing, and Bi's in Bi₂Se₃ by over half.", "The gradients are those of the magnetic state, whose order, uneven filling of the orbitals or slight distortion can give a site a gradient or an asymmetry that the structure's symmetry forbids. Where it makes a site's atoms differ, the largest is given. An NQR line leaves out the hyperfine field of that order, which would split it.", "The remaining notes are on the crystal's structure and ground state.", "r²SCAN can give a metal moments that are too large, or that the real one lacks, and can choose the wrong order."], "caution": "Some of these results are doubtful; see the notes after them.", "structure": {"cell": {"a": 9.085, "b": 3.754, "c": 5.826, "beta": 108.78}, "sites": [["Mn", "2a", 0, 0, 0], ["Pd", "4i", 0.3349, 0, 0.1626], ["Pd", "4i", 0.339, 0, 0.6748], ["In", "2c", 0, 0, 0.5]], "relaxed_in": "r²SCAN", "starting_structure": "a calculated one from the Alexandria database"}, "values": {"sites": {"Mn": {"Vzz_1e21_V_per_m2": -1.81, "asymmetry": 0.99, "isotope": "55Mn", "quadrupole_coupling_size_MHz": 14.5, "highest_NQR_line_MHz": 3.83}, "Pd1": {"Vzz_1e21_V_per_m2": 1.63, "asymmetry": 0.97, "isotope": "105Pd", "quadrupole_coupling_size_MHz": 26.0, "highest_NQR_line_MHz": 6.92}, "Pd2": {"Vzz_1e21_V_per_m2": 2.17, "asymmetry": 0.31, "isotope": "105Pd", "quadrupole_coupling_size_MHz": 34.7, "highest_NQR_line_MHz": 10.2}, "In": {"Vzz_1e21_V_per_m2": 2.12, "asymmetry": 0.83, "Vzz_axis": "along c (towards a neighbouring Mn)", "isotope": "115In", "quadrupole_coupling_size_MHz": 39.5, "highest_NQR_line_MHz": 6.2}}}, "ground_state": {"method": "r²SCAN", "program": "our DFT code", "energy_above_hull_meV_per_atom": 52, "magnetic_order": "antiferromagnetic"}, "notes_on_the_results": {"notes": ["By Löwdin's projections, In's p orbital along the axis of Vzz holds 0.78 electrons, and the two across it 0.75 each on average. These counts move charge from anions to cations, so they compare only between sites with like neighbours, and to about 0.03 electron. In our tests an imbalance of under 0.2 electron followed the gradient poorly.", "The gradient at Pd1 and Pd2 is what is left of large parts that cancel. In our repeats of gradients over 0.3 × 10²¹ V/m² that passed our other checks, our DFT code's and VASP's sizes differed by over a quarter at 3 of 36 sites of Pd and 12 of 55 of Pt.", "At Mn, Pd1 and Pd2, a coarser mesh of k-points may change the gradient by up to a quarter, or by 0.04 × 10²¹ V/m² where it is small.", "Where the asymmetry is near 1, Vzz's sign and axis say little."]}, "run_times": {"this_property": ["Our DFT code, r²SCAN single point with electric field gradients, 2 runs (12 atoms, spin-polarised): 57 s (432 k-points) and 1.7 min (972 k-points) on 16 vCPUs (AMD EPYC).", "Our DFT code, r²SCAN single point (12 atoms, 432 k-points, spin-polarised): 77 s on 16 vCPUs (AMD EPYC).", "Together these used 63 vCPU-minutes."]}}